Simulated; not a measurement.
{"formula": "Fe4Al13", "space_group": "C2/m", "property": "core-level shift in X-ray photoemission", "of": {"line": "Al 2p", "reference": "aluminium, in space group 225"}, "method": {"name": "r²SCAN without spin–orbit coupling, with a core electron lifted to the Fermi level on one atom in a supercell of 102 atoms, and the valence electrons relaxed (ΔSCF). Our own script subtracts the reference crystal's result", "program": "VASP 6.6.1", "known_error": "Our only tests on magnets were ten lines of Fe, Co, Ni, NiO, Co₃Sn₂S₂, CuBi₂O₄ and VN (to which r²SCAN gives moments), of which divalent Cu's lay 1.5 eV below the measured one, and the others from 0.7 below to 0.4 above, while in ionic oxides without moments most lines were about 1 eV too high."}, "notes": ["The sites of Al are numbered as the structure lists them, and a value without a site is the mean over its atoms.", "A positive shift is a higher binding energy than the reference's. The initial-state part is from the level's depth in the ground state, and the screening part is positive where the hole is screened less well than in the reference. Satellites, vibrations and surfaces are left out.", "The level's depth is from the crystal's own cell, and the screening part from two runs of the supercell with the same settings, with the hole and without. There the hole's atom is a species of its own, and the others may have softer PAW files.", "The reference was calculated at its measured structure.", "The remaining notes are on the crystal's structure and ground state.", "r²SCAN can give a metal moments that are too large, or that the real one lacks, and can choose the wrong order."], "caution": "The crystal's structure or ground state is in some doubt; see the notes after the results.", "structure": {"cell": {"a": 15.318, "b": 8, "c": 12.318, "beta": 107.78}, "sites": [["Fe", "4i", 0.0967, 0, 0.5144], ["Fe", "4i", 0.098, 0, 0.8764], ["Fe", "4i", 0.4091, 0, 0.512], ["Fe", "4i", 0.4153, 0, 0.118], ["Fe", "8j", 0.1805, 0.2942, 0.2233], ["Al", "2a", 0, 0, 0], ["Al", "4h", 0, 0.251, 0.5], ["Al", "4i", 0.0207, 0, 0.671], ["Al", "4i", 0.1743, 0, 0.2186], ["Al", "4i", 0.1945, 0, 0.7287], ["Al", "4i", 0.2599, 0, 0.5441], ["Al", "4i", 0.2629, 0, 0.9637], ["Al", "4i", 0.415, 0, 0.7135], ["Al", "4i", 0.4259, 0, 0.9202], ["Al", "4i", 0.4338, 0, 0.3265], ["Al", "8j", 0.0072, 0.2342, 0.1688], ["Al", "8j", 0.1318, 0.2134, 0.3907], ["Al", "8j", 0.1376, 0.2185, 0.0225], ["Al", "8j", 0.1779, 0.2794, 0.8352], ["Al", "8j", 0.1854, 0.2828, 0.6113]], "relaxed_in": "r²SCAN", "starting_structure": "a calculated one from the Materials Project"}, "values": {"binding_energy_from_the_fermi_level_eV": 72.38, "binding_energy_shift_eV": -0.32, "initial_state_part_eV": -0.63, "screening_part_eV": 0.31, "binding_energy_from_the_fermi_level_by_site_eV": {"Al1": 72.36, "Al2": 72.28, "Al3": 72.16, "Al4": 72.86, "Al5": 72.14, "Al6": 72.71, "Al7": 72.76, "Al8": 72.07, "Al9": 72.21, "Al10": 72.27, "Al11": 72.36, "Al12": 72.39, "Al13": 72.3, "Al14": 72.4, "Al15": 72.4}, "binding_energy_shift_by_site_eV": {"Al1": -0.34, "Al2": -0.42, "Al3": -0.54, "Al4": 0.16, "Al5": -0.56, "Al6": 0.01, "Al7": 0.06, "Al8": -0.63, "Al9": -0.49, "Al10": -0.43, "Al11": -0.34, "Al12": -0.31, "Al13": -0.4, "Al14": -0.3, "Al15": -0.3}, "initial_state_part_by_site_eV": {"Al1": -0.51, "Al2": -0.76, "Al3": -0.82, "Al4": -0.14, "Al5": -0.92, "Al6": -0.36, "Al7": -0.32, "Al8": -1.01, "Al9": -0.88, "Al10": -0.7, "Al11": -0.63, "Al12": -0.59, "Al13": -0.7, "Al14": -0.59, "Al15": -0.58}, "screening_part_by_site_eV": {"Al1": 0.17, "Al2": 0.34, "Al3": 0.28, "Al4": 0.3, "Al5": 0.36, "Al6": 0.37, "Al7": 0.38, "Al8": 0.38, "Al9": 0.39, "Al10": 0.27, "Al11": 0.29, "Al12": 0.28, "Al13": 0.3, "Al14": 0.29, "Al15": 0.28}, "counted_from": "the Fermi level", "reference_counted_from": "the Fermi level"}, "ground_state": {"method": "r²SCAN", "program": "our DFT code", "energy_above_hull_meV_per_atom": 0, "magnetic_order": "antiferromagnetic", "kind_of_order_is_decided_in_this_method": false}, "notes_on_the_results": {"notes": ["The spins were started in the crystal's antiferromagnetic order. The reference, aluminium, is calculated with no moments allowed, so any shift includes what the moments themselves do. With the hole, the moments of other atoms changed markedly, which they may have no time to do in photoemission, so the energy may be too low.", "The remaining notes are on the crystal's structure and ground state.", "The magnetic order is undecided, since the lowest states are too close to rank with confidence."]}, "run_times": {"this_property": ["VASP, r²SCAN ground state with its core levels, 2 runs: 12 s (1 atom, 23×23×23 k-mesh) and 6.9 h (102 atoms, 80 k-points, spin-polarised) on 16 vCPUs.", "VASP, r²SCAN ΔSCF core-level binding energy from a ground state and a core-hole run, 16 runs: from 77 s (27 atoms, 4×4×4 k-mesh) to 2.8 h (102 atoms, 15 k-points, spin-polarised) on 16 vCPUs, summing to 16 h.", "Together these used 372 vCPU-hours.", "Its runs, timed or not, include those on its reference."]}}